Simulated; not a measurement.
{"formula": "SnSe", "space_group": "I4mm", "property": "refractive index and optical absorption", "method": {"name": "r²SCAN with spin–orbit coupling, by independent particles, with the shift that would give HSE06's gap without the coupling, and without excitons, local fields or phonons", "program": "dft"}, "notes": ["Optical spectrum by independent particles, in the DFT code with r²SCAN and spin–orbit coupling, on the structure that r²SCAN+rVV10 relaxed, without excitons, local fields or phonons. Each transition is smeared by 0.1 eV, which limits how well an onset is placed.", "The remaining notes are on the crystal's structure and ground state.", "With spin–orbit coupling a gap in r²SCAN+rVV10 is usually too narrow, so it needn't be nearer the real one than the gap without."], "caution": "Some of these results are doubtful; see the notes after them.", "values": {"refractive_index_at_589_nm": null, "onset_of_direct_absorption_at_1_per_μm_eV": null}, "structure": {"cell": {"a": 4.234, "c": 6.007}, "sites": [["Sn", "2a", 0, 0, 0], ["Se", "2a", 0, 0, 0.4782]], "relaxed_in": "r²SCAN+rVV10", "starting_structure": "a calculated one from the Open Quantum Materials Database"}, "ground_state": {"method": "r²SCAN+rVV10", "program": "dft", "energy_above_hull_meV_per_atom": 40, "magnetic_order": "none"}, "notes_on_the_results": {"notes": ["Since the unshifted direct gap with the coupling is so narrow, none of the figures in these notes is given as a value.", "Every transition is moved up by 0.04 eV, which without the coupling would make the least direct gap 0.29 eV, as in HSE06. The coupling narrows r²SCAN's least direct gap by 0.20 eV, to 0.06 eV, which the shift makes 0.09 eV. It narrows r²SCAN's band gap by 0.19 eV, and the same change turns the 0.28 eV in HSE06 into 0.09 eV.", "Averaged over polarisations, absorption reaches 1 per μm (10⁴ cm⁻¹) at 0.09 eV, which is at the band gap of 0.09 eV, and 10 per μm at 0.57 eV. At 589 nm (2.10 eV) it is 81 per μm.", "Up to 7 eV, the mean ε₂, smoothed by 0.1 eV, has peaks of 29 at 0.2 eV and 40 at 2.3 eV.", "With the ions held, the mean permittivity is 91.83 in the static limit, for a long-wave index of 9.58 and a birefringence of 1.106. At 589 nm the mean refractive index is 5.11 (5.14 across c and 5.04 along c), with a birefringence of 0.102. That photon's energy lies above the direct gap, so the index there is the real part of a complex one, and can change fast with the wavelength. The mean index doesn't rise from 656 nm to 486, where it is 5.73 and 3.76, so it has no Abbe number.", "Sunlight (AM1.5G) offers 69.0 mA/cm² above the band gap of 0.09 eV, of which a film 500 nm thick on a mirror, with no reflection at its front, absorbs 69.0. With only the radiative loss of a perfect absorber with that gap, the film's efficiency would be 0.2%.", "Without the coupling, by the same functional and shift, absorption would reach 1 per μm at 0.29 eV, which is 0.01 eV above its band gap of 0.28 eV; at 589 nm the absorption would be 81 per μm and the index 5.12; the film's efficiency would be 4.2%.", "The coupling could be strong enough here to have inverted the bands, which this crystal's symmetry wouldn't show. If it has, this isn't an ordinary insulator's spectrum. With the coupling the unshifted direct gap is under 0.15 eV. In this sum one k-point at so narrow a gap stands for its whole cell of the mesh, or is missed, so the absorption near the edge and the permittivity can be out several times over.", "The remaining notes are on the crystal's structure and ground state.", "The crystal's relaxation moved far from the starting structure.", "The crystal's relaxation began in space group Aem2 with 4 atoms in the primitive cell, and ended within 0.03 Å of the higher symmetry of space group I4mm.", "The crystal lies 40 meV per atom above another structure of this formula, one from the Materials Project in space group Pnma.", "In r²SCAN+rVV10, a gap as narrow as this crystal's is often half the real one, or less."], "on_the_method": {"known_error": "Our tests don't cover a spectrum that fails its checks."}}, "run_times": {"this_property": ["r²SCAN single point, 2 runs (2 atoms): 5 s (200 k-points) and 6 s (9×9×9 k-mesh) on 4 vCPUs (AMD EPYC).", "r²SCAN single point with band energies, 5 runs (2 atoms, 432 k-points): from 5 s (bands at 29 k-points) to 8 s (bands at 202 k-points) on 4 vCPUs (AMD EPYC), summing to 30 s.", "HSE06 single point with band energies, 4 runs (2 atoms, 7×7×7 k-mesh): from 10 s (bands at 6 k-points) to 15 s (bands at 11 k-points) on 16 vCPUs (AMD EPYC), summing to 48 s.", "r²SCAN+SOC single point with band energies (2 atoms, 7×7×7 k-mesh, with a search for the band edges over many further k-points): 20 s on 4 vCPUs (AMD EPYC).", "r²SCAN+SOC ground state and band symmetries (2 atoms, 6×6×6 k-mesh): 7 s on 16 vCPUs (AMD EPYC).", "r²SCAN+SOC single point with independent-particle optics (2 atoms, 8×8×8 k-mesh, 40×40×40 k-mesh for the optics, 52 bands): 2.2 min on 16 vCPUs (AMD EPYC).", "r²SCAN single point with independent-particle optics (2 atoms, 8×8×8 k-mesh, 40×40×40 k-mesh for the optics, 26 bands): 47 s on 16 vCPUs (AMD EPYC).", "r²SCAN single point with independent-particle optics (2 atoms, 600 k-points, 26 bands, k·p interpolation between the k-points): 21 s on 4 vCPUs (AMD EPYC).", "Together these used 68 vCPU-minutes."]}}